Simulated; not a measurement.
{"formula": "RhPd3Sb2", "space_group": "C2/m", "property": "optical response and colour of a metal", "method": {"name": "r²SCAN", "program": "dft", "known_error": "In our tests on 21 metals, its reflectance near 633 nm missed the measured one by 4 percentage points in the median, but by 19 to 28 in copper, TiN and AuAl₂, and in an earlier test by 38 in VN."}, "notes": ["The spectrum is that of independent particles, without local fields or spin–orbit coupling. The free electrons' damping isn't calculated, but taken as 0.1 eV. The transitions between bands are smeared by 0.1 eV, and their lifetimes, which would smooth peaks and dips, are left out.", "A reflectance is a flat surface's at normal incidence, and the colour is that of its mirror reflection in daylight. They and ε are means over polarisations. The film is free-standing and has that mean ε, and the sunlight is AM1.5G. The sphere is far smaller than the wavelength, and a value for a range is a mean over photon energy.", "The lowest plasmon is taken as the first energy at which ε₁ rises through zero with an ε₂ under 2, or under 5 if that zero is sharp. The strongest peak of energy loss can lie far higher. Over 8 eV ε₁ often grazes zero, so the plasmon can be many eV wide, and another zero could have counted. Its energy hasn't been tested against measurement."], "values": {"unscreened_plasma_energy_of_free_electrons_eV": 3.89, "least_unscreened_plasma_energy_over_polarisations_eV": 3.3, "polarisation_of_plasmon_and_onset": "in the direction in which the crystal conducts best", "lowest_plasmon_eV": 14.02, "interband_onset_eV": null, "reflectance_percent": {"450 nm": 59, "550 nm": 62, "633 nm": 62, "650 nm": 62}, "permittivity_at_633_nm": {"ε1": -4.6, "ε2": 30}, "interband_ε2": {"0.5 eV": 50, "0.75 eV": 36, "1 eV": 33, "1.25 eV": 34, "1.5 eV": 34, "2 eV": 29, "3 eV": 11, "5 eV": 7.1}, "plasmonic_quality_−ε1/ε2_at_633_nm": 0.15, "colour_CIELAB": {"L*": 83, "a*": 0, "b*": 3, "C*": 3}, "sunlight_absorbed_by_an_opaque_piece_percent": 39, "daylight_through_a_10_nm_film_percent": 18, "width_of_hyperbolic_range_eV": 0.0, "absorption_of_a_small_sphere_in_water_um2_per_um3": {"400 to 700 nm": 15, "700 to 1350 nm": 3.9}, "mean_interband_ε2_from_800_to_2500_nm": 36}, "structure": {"cell": {"a": 13.11, "b": 3.885, "c": 4.161, "beta": 99.57}, "sites": [["Rh", "2a", 0, 0, 0], ["Pd", "2d", 0, 0.5, 0.5], ["Pd", "4i", 0.163, 0, 0.6071], ["Sb", "4i", 0.3572, 0, 0.9099]], "relaxed_in": "r²SCAN", "starting_structure": "a calculated one from the Alexandria database"}, "ground_state": {"method": "r²SCAN", "program": "dft", "energy_above_hull_meV_per_atom": 115, "magnetic_order": "none"}, "notes_on_the_results": {"notes": ["The free electrons' plasma energy is 3.89 eV (4.5 along b, 3.8 at 4° from a and 3.3 nearly perpendicular to the ab plane). The plasmon is given for light polarised in the direction in which the crystal conducts best. That polarisation's ε₁ first rises through zero at 0.92 eV, but with an ε₂ of 30 that is too damped to count as a plasmon. The lowest zero that is sharp, or has little loss, is the plasmon at 14.02 eV.", "For light polarised in the direction in which the crystal conducts best, the ε₂ of the transitions between bands is already over 1 at 0.3 eV, the lowest energy that is looked at, so no onset is given. A clear window, in which it stays under 1 just above the plasmon, is looked for only where the plasmon lies under 5 eV.", "At 633 nm, by axis, ε is −8.4 + 32i at 27° from c, −7.4 + 33i along b and 1.9 + 24i at 17° from a. Depending on the polarisation, the reflectance runs from 56 to 66%, a contrast of 10 points.", "The absorption of a small sphere of it in water has no strong, clear peak between 0.5 and 5 eV, but rises to 70 μm² per μm³ by 5 eV. The sphere's plasmon needs ε₁ near −3.5 and a small ε₂.", "From 1.14 eV to 2.02 eV, ε₁ is negative for one polarisation and positive for another, and that is the widest of several such stretches. But to count as hyperbolic it has to be larger in size than ε₂ in both, and no such range is 0.05 eV wide. Within that stretch it comes nearest at 1.52 eV, where ε is −6.5 + 29i nearly perpendicular to the bc plane and 15 + 38i at 9° from c."]}, "run_times": {"this_property": ["r²SCAN single point with independent-particle optics (6 atoms, 648 k-points, 324-point k-mesh for the optics, 104 bands, k·p interpolation between the k-points): 1.7 min on 4 vCPUs (Intel Xeon)."]}}